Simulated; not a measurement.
{"series": "The ions of ZrCp₄₋ₙMeₙ, in the gas", "what_changes": "the number of Cp ligands that Me replaces, n", "about": "These values are gathered from the members' own records, and the series may have further members that aren't given here. A pair of members is compared in the methods that have both. The methods disagree on it if two put it in opposite orders, each by more than any stated margin, and it's otherwise too close to tell if one is within that margin. Signs are counted likewise. A percentage is null where the mean size is within the margin. Agreement between methods doesn't show that they're right.", "quantities": [{"quantity": "the vertical ionisation energy, in eV", "methods_and_checks": ["Single points in PySCF, in a triple-zeta basis with diffuse functions (quadruple zeta for CCSD(T)), on ωB97X-D3(BJ) structures, with a shared spin–orbit shift and, unless the value is vertical, zero-point energy. A member may never have been made. The check that follows covers only the members that are marked as within it. On 24 measured vertical ionisation energies of transition metals' compounds (d⁰ and d¹⁰ halides and oxides, metallocenes and two carbonyls), ωB97M-V is off by a mean of 0.22 eV (2.3%), which passes the limit of 5% that was set beforehand, as do its trends."], "members": [{"member": "ZrCp2Me2", "ωB97M-V": 8.58, "PBE0-D3(BJ)": 8.26, "r²SCAN-D4": 8.1, "B2GP-PLYP-D3(BJ)": 8.43}, {"member": "ZrCpMe3", "ωB97M-V": 9.0, "PBE0-D3(BJ)": 8.55, "r²SCAN-D4": 8.29, "B2GP-PLYP-D3(BJ)": 8.83}, {"member": "ZrMe4", "ωB97M-V": 9.46, "PBE0-D3(BJ)": 9.07, "r²SCAN-D4": 8.83, "B2GP-PLYP-D3(BJ)": 9.28, "CCSD(T)": 9.47}], "agreement": {"margin": 0.05, "all methods": {"on_each_member's_sign": {"agree": 3, "disagree": 0}, "on_each_pair's_order": {"agree": 3, "disagree": 0}}, "PBE0-D3(BJ) against ωB97M-V": {"on_each_member's_sign": {"agree": 3, "disagree": 0}, "on_each_pair's_order": {"agree": 3, "disagree": 0}, "mean_difference": -0.387, "mean_absolute_difference_as_percent_of_the_mean_size": 4.3, "mean_absolute_difference_in_changes_between_members_as_percent_of_their_mean_size": 14.8}, "r²SCAN-D4 against ωB97M-V": {"on_each_member's_sign": {"agree": 3, "disagree": 0}, "on_each_pair's_order": {"agree": 3, "disagree": 0}, "mean_difference": -0.607, "mean_absolute_difference_as_percent_of_the_mean_size": 6.7, "mean_absolute_difference_in_changes_between_members_as_percent_of_their_mean_size": 26.1}, "B2GP-PLYP-D3(BJ) against ωB97M-V": {"on_each_member's_sign": {"agree": 3, "disagree": 0}, "on_each_pair's_order": {"agree": 3, "disagree": 0}, "mean_difference": -0.167, "mean_absolute_difference_as_percent_of_the_mean_size": 1.8, "mean_absolute_difference_in_changes_between_members_as_percent_of_their_mean_size": 3.4}}}, {"quantity": "the adiabatic ionisation energy, in eV", "methods_and_checks": ["Single points in PySCF, in a triple-zeta basis with diffuse functions (quadruple zeta for CCSD(T)), on ωB97X-D3(BJ) structures, with a shared spin–orbit shift and, unless the value is vertical, zero-point energy. A member may never have been made. Each ion has the lowest form that any start reached. Other isomers weren't searched for, and may lie lower. The check that follows covers only the members that are marked as within it. On 23 measured adiabatic ionisation energies of transition metals' compounds (small oxides, carbonyls, Cp compounds and three monofluorides), ωB97M-V is off by a mean of 0.22 eV (2.9%), which passes the limit of 5% that was set beforehand, as do its trends."], "members": [{"member": "ZrCp2Me2", "ωB97M-V": 7.7, "PBE0-D3(BJ)": 7.56, "r²SCAN-D4": 7.52, "B2GP-PLYP-D3(BJ)": 7.63}, {"member": "ZrCpMe3", "ωB97M-V": 8.21, "PBE0-D3(BJ)": 8.02, "r²SCAN-D4": 7.92, "B2GP-PLYP-D3(BJ)": 8.1}, {"member": "ZrMe4", "ωB97M-V": 8.62, "PBE0-D3(BJ)": 8.46, "r²SCAN-D4": 8.34, "B2GP-PLYP-D3(BJ)": 8.53, "CCSD(T)": 8.63}], "agreement": {"margin": 0.05, "all methods": {"on_each_member's_sign": {"agree": 3, "disagree": 0}, "on_each_pair's_order": {"agree": 3, "disagree": 0}}, "PBE0-D3(BJ) against ωB97M-V": {"on_each_member's_sign": {"agree": 3, "disagree": 0}, "on_each_pair's_order": {"agree": 3, "disagree": 0}, "mean_difference": -0.163, "mean_absolute_difference_as_percent_of_the_mean_size": 2.0, "mean_absolute_difference_in_changes_between_members_as_percent_of_their_mean_size": 5.4}, "r²SCAN-D4 against ωB97M-V": {"on_each_member's_sign": {"agree": 3, "disagree": 0}, "on_each_pair's_order": {"agree": 3, "disagree": 0}, "mean_difference": -0.25, "mean_absolute_difference_as_percent_of_the_mean_size": 3.1, "mean_absolute_difference_in_changes_between_members_as_percent_of_their_mean_size": 12.0}, "B2GP-PLYP-D3(BJ) against ωB97M-V": {"on_each_member's_sign": {"agree": 3, "disagree": 0}, "on_each_pair's_order": {"agree": 3, "disagree": 0}, "mean_difference": -0.09, "mean_absolute_difference_as_percent_of_the_mean_size": 1.1, "mean_absolute_difference_in_changes_between_members_as_percent_of_their_mean_size": 4.3}}}, {"quantity": "the adiabatic electron affinity, in eV", "methods_and_checks": ["Single points in PySCF, in a triple-zeta basis with diffuse functions (quadruple zeta for CCSD(T)), on ωB97X-D3(BJ) structures, with a shared spin–orbit shift and, unless the value is vertical, zero-point energy. A member may never have been made. Each ion has the lowest form that any start reached. Other isomers weren't searched for, and may lie lower. The check that follows covers only the members that are marked as within it. On 36 measured adiabatic electron affinities of transition metals' compounds (mostly oxides and carbonyls, with only two halides), ωB97M-V is off by a mean of 0.20 eV (9.8%), which passes the limit of 12% that was set beforehand, as do its trends."], "members": [{"member": "ZrCp2Me2", "ωB97M-V": 0.18, "PBE0-D3(BJ)": 0.21, "r²SCAN-D4": 0.26, "B2GP-PLYP-D3(BJ)": 0.13}, {"member": "ZrCpMe3", "ωB97M-V": 0.09, "PBE0-D3(BJ)": 0.07, "r²SCAN-D4": 0.11, "B2GP-PLYP-D3(BJ)": 0.02}, {"member": "ZrMe4", "ωB97M-V": 0.06, "PBE0-D3(BJ)": 0.01, "r²SCAN-D4": 0.03, "B2GP-PLYP-D3(BJ)": 0.0, "CCSD(T)": 0.11}], "agreement": {"margin": 0.05, "all methods": {"on_each_member's_sign": {"agree": 1, "disagree": 0, "too_close_to_tell": 2}, "on_each_pair's_order": {"agree": 2, "disagree": 0, "too_close_to_tell": 1}}, "PBE0-D3(BJ) against ωB97M-V": {"on_each_member's_sign": {"agree": 2, "disagree": 0, "too_close_to_tell": 1}, "on_each_pair's_order": {"agree": 2, "disagree": 0, "too_close_to_tell": 1}, "mean_difference": -0.0133, "mean_absolute_difference_as_percent_of_the_mean_size": 30.3, "mean_absolute_difference_in_changes_between_members_as_percent_of_their_mean_size": 66.7}, "r²SCAN-D4 against ωB97M-V": {"on_each_member's_sign": {"agree": 2, "disagree": 0, "too_close_to_tell": 1}, "on_each_pair's_order": {"agree": 2, "disagree": 0, "too_close_to_tell": 1}, "mean_difference": 0.0233, "mean_absolute_difference_as_percent_of_the_mean_size": 39.4, "mean_absolute_difference_in_changes_between_members_as_percent_of_their_mean_size": 91.7}, "B2GP-PLYP-D3(BJ) against ωB97M-V": {"on_each_member's_sign": {"agree": 1, "disagree": 0, "too_close_to_tell": 2}, "on_each_pair's_order": {"agree": 2, "disagree": 0, "too_close_to_tell": 1}, "mean_difference": -0.06, "mean_absolute_difference_as_percent_of_the_mean_size": 54.5, "mean_absolute_difference_in_changes_between_members_as_percent_of_their_mean_size": 16.7}}}, {"quantity": "the peak of the total cross section for ionisation by electrons, in Å²", "methods_and_checks": ["The binary-encounter-Bethe (BEB) model, on PySCF's Hartree–Fock orbitals with its threshold moved to DFT's ionisation energy, or on G₀W₀'s levels from ωB97X-D3(BJ). Both have core potentials beyond Ne. On 1 measured peak cross section of a transition metal's compound, BEB on Hartree–Fock's levels is off by 0.30 Å² (2.0%), but that is too few to judge."], "members": [{"member": "ZrCp2Me2", "BEB on Hartree–Fock's levels": 32.1, "BEB on G₀W₀'s levels": 36.7}, {"member": "ZrCpMe3", "BEB on Hartree–Fock's levels": 24.8, "BEB on G₀W₀'s levels": 27.7}, {"member": "ZrMe4", "BEB on Hartree–Fock's levels": 17.7, "BEB on G₀W₀'s levels": 19.2}], "agreement": {"BEB on G₀W₀'s levels against BEB on Hartree–Fock's levels": {"on_each_member's_sign": {"agree": 3, "disagree": 0}, "on_each_pair's_order": {"agree": 3, "disagree": 0}, "mean_difference": 3.0, "mean_absolute_difference_as_percent_of_the_mean_size": 12.1, "mean_absolute_difference_in_changes_between_members_as_percent_of_their_mean_size": 21.5}}}, {"quantity": "the mean static electronic polarisability, in Å³", "methods_and_checks": ["ωB97M-V without its VV10 term, in PySCF, with all electrons in x2c-TZVPPall and diffuse functions. The polarisability is the electronic part alone, from the dipole in small static fields. The check that follows covers only the members that are marked as within it. On 16 measured polarisabilities (of hydrides, halides, three metallocenes and OsO4), ωB97M-V is off by a mean of 0.31 Å³ (3.6%), which passes the limit of 6% that was set beforehand, as do its trends."], "members": [{"member": "ZrCp2Me2", "ωB97M-V": 25.0}, {"member": "ZrCpMe3", "ωB97M-V": 20.1}, {"member": "ZrMe4", "ωB97M-V": 15.1}]}]}